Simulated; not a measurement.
{"formula": "YAgP2S6", "space_group": "P-31c", "property": "refractive index and optical absorption", "method": {"name": "r²SCAN+rVV10 by independent particles, moved to HSE06's gap, without excitons, local fields, phonons or spin–orbit coupling", "program": "dft", "known_error": "In our tests on 54 crystals with direct gaps over 1.2 eV, it missed the refractive index measured below the gap by 3% on average, while Abbe numbers were about a quarter too high, and absorption near the edge was often only half the measured."}, "notes": ["Local fields would lower the index and the absorption most for light polarised perpendicular to its layers. In our tests on four layered semiconductors, that index less the one within the layers was 0.2 to 0.6 too high, so a large birefringence may be half the real one, and a small one many times too small or of the wrong sign.", "The onsets share the error of HSE06's gap. In our tests on 80 compounds of Cu or Ag, HSE06 missed the measured gap by 0.35 eV on average, and was usually too narrow.", "Coordinates of k are in the reciprocal axes of the conventional cell.", "The remaining notes are on the crystal's structure and ground state.", "r²SCAN+rVV10 puts Cu's and Ag's filled d levels too high, so such a compound's gap is typically 0.6 to 1.1 eV too narrow, and can close."], "values": {"refractive_index_at_long_wavelengths": 2.41, "electronic_permittivity": 5.79, "refractive_index_at_589_nm": 2.53, "refractive_index_at_589_nm_by_polarisation": {"across c": 2.62, "along c": 2.35}, "birefringence_at_long_wavelengths": 0.223, "birefringence_at_589_nm": 0.262, "abbe_number": 15, "onset_of_direct_absorption_at_1_per_μm_eV": 3.24, "onset_above_band_gap_eV": 0.1, "onset_of_direct_absorption_at_10_per_μm_eV": 3.84, "direct_absorption_at_589_nm_per_μm": 0, "efficiency_of_an_ideal_solar_cell_0.5_μm_thick_by_direct_absorption_percent": 2.5}, "structure": {"cell": {"a": 6.312, "c": 13.005}, "sites": [["Ag", "2c", "1/3", "2/3", 0.25], ["Y", "2a", 0, 0, 0.25], ["P", "4f", "1/3", "2/3", 0.664], ["S", "12i", 0.0289, 0.3555, 0.6193]], "relaxed_in": "r²SCAN+rVV10", "starting_structure": "a guess, made by putting other elements into another crystal's structure, and relaxing or resizing it with learned potentials"}, "ground_state": {"method": "r²SCAN+rVV10", "program": "dft", "energy_above_hull_meV_per_atom": 3, "magnetic_order": "none"}, "notes_on_the_results": {"notes": ["Every transition is moved up by 0.73 eV, which makes the least direct gap 3.21 eV, as in HSE06. The band gap in HSE06 is 3.13 eV, and without phonons nothing is absorbed between the two.", "The transition across r²SCAN+rVV10's least direct gap, at a point near k = (0.29, 0.29, 0.06), is weak: its Kane energy 2|p|²/m is 0.01 eV, as a mean over polarisations (0.02 across c and 0.00 along c). The first transition at that point whose mean Kane energy is 1 eV or more lies 0.95 eV higher.", "The polarisations' onsets lie close together: their spread, from where one reaches 1 per μm to where all do, is 0.06 eV.", "Up to 10 eV, the mean ε₂, smoothed, has peaks of 7.8 at 5.2 eV, 8.1 at 6.5 eV, 7.5 at 8.0 eV and 6.9 at 9.4 eV.", "Sunlight (AM1.5G) offers 1.2 mA/cm² above the band gap of 3.13 eV, of which a film 500 nm thick on a mirror, with no reflection at its front, absorbs 1.0 by direct transitions. With only the radiative loss of a perfect absorber with that gap, a film's efficiency would be 2.5%."]}, "run_times": {"this_property": ["HSE06 single point with band energies (20 atoms, 32 k-points, bands at 3 k-points): 39 s on 16 vCPUs (AMD EPYC).", "r²SCAN+rVV10 single point with independent-particle optics, 2 runs (20 atoms, 48 k-points): 34 s (1 k-point for the optics, 44 empty bands) and 6.4 min (94 empty bands) on 4 vCPUs (AMD EPYC).", "Together these used 38 vCPU-minutes."]}}